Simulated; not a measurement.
{"formula": "ErRu2Si2", "space_group": "I4/mmm", "property": "Mössbauer parameters", "of": {"nucleus": "99Ru"}, "method": {"name": "r²SCAN", "program": "our DFT code", "known_error": "In our tests its isomer shifts missed 11 measured ones by 0.06 mm/s on average, of a range of 1.9."}, "notes": ["The parameters are for atoms at rest. Velocities are for the γ ray of 89.4 keV. The coupling is eQVzz, for the excited level's tabulated quadrupole moment Q of +231 mb (Stone, IAEA, INDC(NDS)-0833, 2021).", "The isomer shift is against Ru metal, from the density at the nucleus by a straight line that is fitted to the measured shifts of 11 sites. Four of those are complex ions, which we calculated in salts of our own choice. We haven't compared this nucleus's calculated couplings with measured ones. Any hyperfine field from the 4f moments of Er is left out.", "The remaining notes are on the crystal's structure and ground state.", "Er is calculated as trivalent, with its 4f electrons held in the core, so their moment and levels are left out. Its PAW file is pslibrary's, regenerated with an added f projector that was set by agreement with VASP."], "values": {"sites": {"Ru": {"isomer_shift_mm_per_s": -0.28, "quadrupole_coupling_mm_per_s": 0.48, "Vzz_1e21_V_per_m2": 6.25, "asymmetry": 0, "Vzz_axis": "along c"}}}, "structure": {"cell": {"a": 4.151, "c": 9.453}, "sites": [["Er", "2a", 0, 0, 0], ["Ru", "4d", 0, 0.5, 0.25], ["Si", "4e", 0, 0, 0.3683]], "relaxed_in": "r²SCAN", "starting_structure": "a calculated one from the Materials Project"}, "ground_state": {"method": "r²SCAN", "program": "our DFT code", "energy_above_hull_meV_per_atom": 0, "magnetic_order_without_4f_moments": "none"}, "notes_on_the_results": {"notes": ["By Löwdin's projections, Ru's d orbitals hold 7.57 electrons, and dxy + dx²−y² − (dxz + dyz)/2 − dz² is −0.17, with z along the axis of Vzz. These counts move charge from anions to cations, so they compare only between sites with like neighbours, and to about 0.03 electron. A positive imbalance makes Vzz more positive, but uneven p orbitals, which aren't counted, often outweigh it."]}, "run_times": {"this_property": ["Our DFT code, r²SCAN single point with electric field gradients, 2 runs (5 atoms): 10 s (2,304 k-points) and 22 s (4,800 k-points) on 4 vCPUs (AMD EPYC).", "Our DFT code, r²SCAN single point (5 atoms, 1,152 k-points): 9 s on 4 vCPUs (AMD EPYC).", "Together these used 2.7 vCPU-minutes."]}}